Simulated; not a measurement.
{"formula": "CaPtSi", "space_group": "P2_1/c", "property": "relaxed structure and formation energy", "method": {"name": "r²SCAN", "program": "our DFT code", "known_error": "On alloys and other crystals with few anions or none in our tests, it missed measured formation enthalpies by 0.05 eV per atom and volumes by 1.5% on average. Its competing phases and elements may have used one too. Put on one zero, their energies agreed within 0.13 meV per atom in nine of ten, but about one magnetic run in fifty ended in another state."}, "notes": ["A learned potential took the relaxation's first steps, and DFT finished it. No distortion of lower symmetry was looked for, except any that an order of spins or orbitals brings, so the crystal may be unstable against one.", "The values with spin–orbit coupling rest on a further run, with no atom moved. All the others leave it out. In our tests on six compounds, our DFT code and VASP differed by 0.01 eV per atom on average in the coupling's effect on the formation energy.", "The hull is built from a list of measured and predicted phases of these elements, in the same method. Most of those were relaxed by a learned potential and then loosely by DFT, which in a few left the potential's cell as it was.", "In our tests the cohesive energies of 22 transition metals missed by 0.4 eV per atom on average, and a compound carries its elements' errors in proportion.", "The states at the Fermi level are averaged over about 0.1 eV.", "The formation energy is relative to fcc Ca, fcc Pt and diamond Si.", "A real form can lie above another if it is made at high pressure or temperature. DFT can also misrank two forms, as r²SCAN puts rutile above anatase, and hcp Co above bcc."], "values": {"formation_energy_eV_per_atom": -1.048, "energy_above_hull_meV_per_atom": 23, "cohesive_energy_eV_per_atom": 5.19, "band_gap_eV": 0.0, "states_at_fermi_level_per_eV_per_atom": 0.21, "unenhanced_sommerfeld_coefficient_mJ_per_K2_per_mol_of_atoms": 0.49, "density_g_per_cm3": 7.33, "volume_Å3_per_atom": 19.88, "magnetic_order": "none", "formation_energy_with_spin_orbit_eV_per_atom": -1.029, "band_gap_with_spin_orbit_eV": 0.0, "states_at_fermi_level_with_spin_orbit_per_eV_per_atom": 0.2, "dimensions_of_bonding": 3, "is_polar": false, "nearest_neighbours_Å": {"Pt–Si": 2.35, "Ca–Pt": 2.94}, "neighbours": {"Ca": "6 Pt at 2.94 to 3.47 Å, 6 Si at 3.04 to 3.46 Å and 1 Ca at 3.47 Å [1 more Si at 4.02 Å]", "Pt": "3 Si (1 at 2.35, 1 at 2.39 and 1 at 2.44 Å), 1 Pt at 2.89 Å and 6 Ca at 2.94 to 3.47 Å", "Si": "3 Pt (1 at 2.35, 1 at 2.39 and 1 at 2.44 Å), 1 Si at 2.92 Å and 5 Ca at 3.04 to 3.23 Å [1 more Ca at 3.46 Å]"}, "lowest_mixture_of_other_formulas": [{"formula": "Ca4Pt4Si3", "space_group": "C2/c", "share_of_atoms": 0.564, "formation_energy_eV_per_atom": -1.095, "structure_is_by_analogy": true}, {"formula": "Ca3Pt4Si4", "space_group": "Immm", "share_of_atoms": 0.282, "formation_energy_eV_per_atom": -1.027, "structure_is_from": "Alexandria"}, {"formula": "Ca2PtSi3", "space_group": "P6/mmm", "share_of_atoms": 0.154, "formation_energy_eV_per_atom": -0.848, "structure_is_by_analogy": true}], "energy_above_that_mixture_meV_per_atom": -10}, "structure": {"cell": {"a": 5.935, "b": 5.9, "c": 7.699, "beta": 117.79}, "sites": [["Ca", "4e", 0.2039, 0.1299, 0.3868], ["Pt", "4e", 0.3759, 0.6078, 0.3095], ["Si", "4e", 0.2381, 0.6221, 0.5556]], "relaxed_in": "r²SCAN", "before_relaxation": {"source": "a calculated one from the Materials Project", "space_group": "P2_1/c", "cell": {"a": 5.913, "b": 5.925, "c": 7.626, "beta": 117.98}, "sites": [["Ca", "4e", 0.2039, 0.1288, 0.3875], ["Pt", "4e", 0.3769, 0.6061, 0.3093], ["Si", "4e", 0.2433, 0.6237, 0.5572]]}}, "notes_on_the_results": {"notes": ["The crystal lies 23 meV per atom above another structure of this formula, one from the Materials Project in space group P2_13. That structure has a formation energy of −1.071 eV per atom and 21.4 Å³ per atom, and is listed with 12 atoms in its primitive cell. On its own mesh of k-points, that structure's gap is zero in r²SCAN. The Materials Project or the COD lists a sample in that space group.", "The relaxed crystal is itself among the listed phases, one from the Materials Project, and the Materials Project or the COD lists a sample in its space group.", "No lower state came from starting with parallel spins.", "Its electrons could fill whole bands, but these overlap the next by at least 0.77 eV."]}, "run_times": {"relaxation_and_ground_state": ["Our DFT code, r²SCAN single point, 2 runs (12 atoms): 8 s (150 k-points, light settings) and 18 s (40 k-points, spin-polarised) on 4 vCPUs (AMD EPYC).", "Our DFT code, r²SCAN single point, 3 runs (12 atoms): from 11 s (392 k-points) to 15 s (150 k-points, spin-polarised, light settings) on 16 vCPUs, summing to 40 s.", "Our DFT code, r²SCAN relaxation (12 atoms, 160 k-points, 6 steps): 15 s on 16 vCPUs (AMD EPYC).", "Our DFT code, r²SCAN single point with band energies, 3 runs (12 atoms, 200 k-points): from 11 s (bands at 25 k-points) to 20 s (bands at 272 k-points) on 16 vCPUs (AMD EPYC), summing to 44 s.", "Our DFT code, r²SCAN single point with density of states (12 atoms, 80 k-points, 640-point k-mesh for the density of states): 16 s on 16 vCPUs (AMD EPYC).", "Our DFT code, r²SCAN+SOC single point with density of states (12 atoms, 80 k-points, 640-point k-mesh for the density of states): 50 s on 16 vCPUs (AMD EPYC).", "Together these used 46 vCPU-minutes."]}}